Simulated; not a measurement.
{"formula": "K3Cu2ZnF9", "space_group": "C2", "property": "magnetic ground state among collinear orders", "method": {"name": "r²SCAN+U (U = 3 eV on Cu)", "program": "dft", "known_error": "It can choose the wrong order, or give one to a crystal that really has none, and on three antiferromagnets of divalent Cu in our tests, r²SCAN with a U made the strongest coupling 1.3 to 1.9 times the measured one. Its competing phases and elements may have used any of our builds. Put on one zero, their energies agreed within 0.13 meV per atom in nine of ten, but about one magnetic run in fifty ended in another state."}, "notes": ["The moments are spins alone, and a site's is that within a sphere whose radius is about 0.4 of its atom's shortest bond.", "A label such as F5 counts that element's sites, in the structure's order.", "In our tests on five chlorides and bromides, the gap in r²SCAN with a U was up to 1.5 eV too narrow. We have tested no fluoride, whose gap may be several eV too narrow.", "With a U, an order of the d orbitals can distort a crystal far more than it really does."], "caution": "Some of these results are doubtful; see the notes after them.", "structure": {"cell": {"a": 9.807, "b": 5.773, "c": 7.01, "beta": 91.09}, "sites": [["K", "2a", 0, 0, 0], ["K", "4c", 0.1676, 0.5141, 0.6665], ["Cu", "4c", 0.1644, 0.5038, 0.1676], ["Zn", "2b", 0, 0.0185, 0.5], ["F", "2a", 0, 0.485, 0], ["F", "4c", 0.0783, 0.7823, 0.3314], ["F", "4c", 0.0843, 0.2779, 0.3346], ["F", "4c", 0.1715, 0.0211, 0.6659], ["F", "4c", 0.2427, 0.7201, 0.9997]], "relaxed_in": "r²SCAN+U (U = 3 eV on Cu)", "starting_structure": "a calculated one from the Alexandria database"}, "values": {"magnetic_order": "antiferromagnetic", "kind_of_order_is_decided_in_this_method": true, "net_moment_μB_per_formula_unit": 0.0, "site_moments_μB": {"Cu": [0.8, -0.8], "F5": [0.05, -0.05], "F4": [0.03, -0.03], "F3": [0.04, -0.04]}, "list_of_orders": [{"order": "the ground state's order (spins opposed in all of the Cu–Cu pairs at 3.99 Å, none at 4.09 Å and 5/7 at 5.70 Å)", "energy_meV_per_magnetic_atom": -10.3}, {"order": "spins opposed in all of the Cu–Cu pairs at 3.99 Å, none at 4.09 Å and 6/7 at 5.70 Å", "energy_meV_per_magnetic_atom": -9.9}, {"order": "spins opposed in all of the Cu–Cu pairs at 3.99 Å, all at 4.09 Å and 3/7 at 5.70 Å", "energy_meV_per_magnetic_atom": -5.8}, {"order": "spins opposed in all of the Cu–Cu pairs at 3.99 Å, all at 4.09 Å and none at 5.70 Å", "energy_meV_per_magnetic_atom": -5.6}, {"order": "parallel spins", "energy_meV_per_magnetic_atom": 0}]}, "ground_state": {"method": "r²SCAN+U", "program": "dft", "energy_above_hull_meV_per_atom": 10}, "notes_on_the_results": {"notes": ["By their coarse meshes of k-points, the list's energies can be several meV off.", "The crystal's relaxation began in space group P-3m1 with 15 atoms in the primitive cell, and didn't keep that symmetry.", "Spins are opposed in all of the Cu–Cu pairs at 3.95 Å and in none at 4.10 Å. The spins form (100) layers 1.7 to 3.2 Å apart, two up and two down. The pairs that F bridges at over 140° are Cu–F–Cu at 3.95 Å (174°), all opposed; and Cu–F–Cu at 4.10 Å (173°), all parallel.", "This is the lowest state found from ten collinear starts. The list's distances and energies, per Cu, are from rougher runs with fewer k-points, on the structure relaxed from parallel spins. With the two compared states relaxed and with the full k-points, this state lies 11.4 meV per Cu below parallel spins. The list leaves out further states, from −0.9 up.", "The electrons with a U may settle in several states, and this is the lowest that a search found in this cell. The orbitals with a U have less symmetry than the starting structure, and the atoms were free to follow. A run that starts from free atoms' orbitals, with high parallel spins, ends instead in a metal. That lies 36 meV per atom above the lowest state that a search of the orbitals finds, with both on a starting guess that a learned potential had relaxed and DFT hadn't."]}}